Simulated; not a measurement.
{"formula": "MnRuIr2", "space_group": "I4/mmm", "property": "orbital make-up of the electronic states", "method": {"name": "r²SCAN, with Löwdin's projections of the states", "program": "our DFT code", "known_error": "In our tests on 61 crystals, our DFT code and VASP agreed within 0.05 eV on a centre and 1 point on a share nine times in ten, but another choice of orbitals often changes a share by 10 to 60% of itself, and typically moves a centre by 0.1 eV, or by 0.3 for an early metal's d and 0.7 for a metal's p."}, "notes": ["Our DFT code projects the states on free atoms' orbitals, made orthogonal by Löwdin's method, and our own script averages over energy, so counts and shares are approximate.", "A shell's centre is the mean energy of the middle 80% of its filled states, over all its element's atoms, and its marks are the means around their 10% and 90% points. Its count includes its share of the bonds, so a formally empty shell has one too.", "Energies are from the Fermi level, and states are counted down to −12 eV. A shell may have gaps between its marks, so its centre is a mean and needn't be a level. Weight in a distant band can pull a mark far out, and the centre too.", "Densities of states are of both spins, and are converged to about 5%, except beside narrow peaks and in dips. Those at the Fermi level are averaged over about 0.1 eV, so beside a steep edge they take in its tail.", "The rest of the states lies in shells that aren't named, such as most elements' outer s, or in no orbital, as between the atoms. Most metals' empty p shells aren't projected on, so their neighbours' counts and shares take in part of that weight.", "These states are calculated without spin–orbit coupling, which would split Ir 5d.", "The remaining notes are on the crystal's structure and ground state.", "r²SCAN can give a metal moments that are too large, or that the real one lacks, and can choose the wrong order."], "values": {"filled_shells": {"Mn 3d": {"electrons_per_atom": 5.6, "centre_eV": -3.06, "lower_mark_eV": -5.5, "upper_mark_eV": -1.1}, "Ru 4d": {"electrons_per_atom": 7.2, "centre_eV": -3.2, "lower_mark_eV": -6.0, "upper_mark_eV": -0.7}, "Ir 5d": {"electrons_per_atom": 7.9, "centre_eV": -3.61, "lower_mark_eV": -6.1, "upper_mark_eV": -0.9}}, "states_at_the_fermi_level_per_eV_per_atom": 0.76, "mean_states_per_eV_per_atom_in_ranges_from_the_fermi_level": {"−1.5 to 0 eV": 0.98, "−0.3 to 0 eV": 0.8, "0 to 0.3 eV": 0.85, "0 to 1.5 eV": 0.91}, "shares_at_the_fermi_level_percent": {"Ir 5d": 47, "Ru 4d": 30, "Mn 3d": 16, "the rest": 7}, "states_at_the_fermi_level_per_eV_per_atom_of_its_element": {"Mn 3d": 0.49, "Ru 4d": 0.92, "Ir 5d": 0.72}}, "structure": {"cell": {"a": 3.804, "c": 7.614}, "sites": [["Mn", "2a", 0, 0, 0], ["Ru", "2b", 0, 0, 0.5], ["Ir", "4d", 0, 0.5, 0.25]], "relaxed_in": "r²SCAN", "starting_structure": "a calculated one from the Alexandria database"}, "ground_state": {"method": "r²SCAN", "program": "our DFT code", "energy_above_hull_meV_per_atom": 58, "magnetic_order": "antiferromagnetic"}, "notes_on_the_results": {"notes": ["Within 1.5 eV of the Fermi level the density of states, per eV and atom and averaged over about 0.1 eV, is highest (1.27) at the lower end of that range. Within 1.5 eV of the Fermi level it is lowest (0.71) at +0.55 eV."]}, "run_times": {"this_property": ["Our DFT code, r²SCAN single point with density of states (8 atoms, 405 k-points, 2,601-point k-mesh for the density of states, spin-polarised): 18 s on 16 vCPUs (Intel Xeon)."]}}